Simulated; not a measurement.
{"formula": "CaNiSi", "space_group": "P2_13", "property": "Bader charges", "method": {"name": "r²SCAN, with Bader's analysis of the density", "program": "our DFT code", "known_error": "In our tests on over 100 crystals, our DFT code's and VASP's mean charges of an element differed by 0.01 e in the median, and by about 0.3 e at most, in perchlorates, where our DFT code's match a calculation with all the electrons."}, "notes": ["A Bader charge is not an oxidation state: in a salt it's usually smaller, and in an alloy it also counts how the atoms share the space.", "Our own script averages the atoms' charges, and gives any maximum of the density on a bond between two like atoms of a non-metal or metalloid to those atoms.", "Electrons between the atoms, as in an electride, count as an atom's unless the density has a maximum there."], "values": {"mean_charges_e": {"Ca": 1.38, "Ni": -1.16, "Si": -0.22}, "mean_basin_volumes_Å3": {"Ca": 14.3, "Ni": 20.9, "Si": 21.6}}, "structure": {"cell": {"a": 6.099}, "sites": [["Ca", "4a", 0.114, 0.114, 0.114], ["Ni", "4a", 0.8371, 0.8371, 0.8371], ["Si", "4a", 0.4093, 0.4093, 0.4093]], "relaxed_in": "r²SCAN", "starting_structure": "a calculated one from the Alexandria database"}, "ground_state": {"method": "r²SCAN", "program": "our DFT code", "energy_above_hull_meV_per_atom": 13, "magnetic_order": "none"}, "notes_on_the_results": {"notes": ["The remaining notes are on the crystal's structure and ground state.", "The crystal lies 13 meV per atom above another structure of this formula, one built by analogy with a form of CaPdSi, in space group P2_1/c."]}, "run_times": {"this_property": ["Our DFT code, r²SCAN single point with Bader charges (12 atoms, 432 k-points): 61 s on 4 vCPUs (Intel Xeon)."]}}